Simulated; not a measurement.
{"formula": "La3MgPd8", "space_group": "R3m", "property": "optical response and colour of a metal", "method": {"name": "r²SCAN", "program": "dft", "known_error": "In our tests on 21 metals, its reflectance near 633 nm missed the measured one by 4 percentage points in the median, but by 19 to 28 in copper, TiN and AuAl₂, and in an earlier test by 38 in VN."}, "notes": ["The spectrum is that of independent particles, without local fields or spin–orbit coupling. The free electrons' damping isn't calculated, but taken as 0.1 eV. The transitions between bands are smeared by 0.1 eV, and their lifetimes, which would smooth peaks and dips, are left out.", "A reflectance is a flat surface's at normal incidence, and the colour is that of its mirror reflection in daylight. They and ε are means over polarisations. The film is free-standing and has that mean ε, and the sunlight is AM1.5G. The sphere is far smaller than the wavelength, and a value for a range is a mean over photon energy.", "r²SCAN misplaces the f levels of La, so the transitions from or to them are unreliable.", "The lowest plasmon is taken as the first energy at which ε₁ rises through zero with an ε₂ under 2, or under 5 if that zero is sharp. The strongest peak of energy loss can lie far higher. Over 8 eV ε₁ often grazes zero, so the plasmon can be many eV wide, and another zero could have counted. Its energy hasn't been tested against measurement."], "values": {"unscreened_plasma_energy_of_free_electrons_eV": 2.59, "least_unscreened_plasma_energy_over_polarisations_eV": 2.23, "polarisation_of_plasmon_and_onset": "across c", "lowest_plasmon_eV": 9.63, "interband_onset_eV": null, "reflectance_percent": {"450 nm": 50, "550 nm": 49, "633 nm": 54, "650 nm": 56}, "permittivity_at_633_nm": {"ε1": -2.1, "ε2": 17}, "interband_ε2": {"0.5 eV": 68, "0.75 eV": 52, "1 eV": 39, "1.25 eV": 28, "1.5 eV": 28, "2 eV": 17, "3 eV": 15, "5 eV": 8.5}, "plasmonic_quality_−ε1/ε2_at_633_nm": 0.12, "colour_CIELAB": {"L*": 76, "a*": 2, "b*": 0, "C*": 2}, "sunlight_absorbed_by_an_opaque_piece_percent": 43, "daylight_through_a_10_nm_film_percent": 26, "width_of_hyperbolic_range_eV": 0.0, "absorption_of_a_small_sphere_in_water_um2_per_um3": {"400 to 700 nm": 15, "700 to 1350 nm": 4.9}, "mean_interband_ε2_from_800_to_2500_nm": 41}, "structure": {"cell": {"a": 5.47, "c": 26.887}, "sites": [["Mg", "3a", 0, 0, 0], ["La", "3a", 0, 0, 0.1238], ["La", "3a", 0, 0, 0.5098], ["La", "3a", 0, 0, 0.6383], ["Pd", "3a", 0, 0, 0.3207], ["Pd", "3a", 0, 0, 0.8202], ["Pd", "9b", 0.1659, 0.8341, 0.4028], ["Pd", "9b", 0.1661, 0.8339, 0.9044]], "relaxed_in": "r²SCAN", "starting_structure": "a guess, made by putting other elements into a known structure and scaling its cell"}, "ground_state": {"method": "r²SCAN", "program": "dft", "energy_above_hull_meV_per_atom": 53, "magnetic_order": "none"}, "notes_on_the_results": {"notes": ["The free electrons' plasma energy is 2.59 eV (2.8 across c and 2.2 along c). The plasmon is given for light polarised across c, where the crystal conducts best. That polarisation's ε₁ first rises through zero at 0.39 eV, but with an ε₂ of 83 that is too damped to count as a plasmon. The lowest zero that is sharp, or has little loss, is the plasmon at 9.63 eV.", "For light polarised across c, the ε₂ of the transitions between bands is already over 1 at 0.3 eV, the lowest energy that is looked at, so no onset is given. A clear window, in which it stays under 1 just above the plasmon, is looked for only where the plasmon lies under 5 eV.", "At 633 nm, depending on the polarisation, it reflects 52% across c and 57% along c, a contrast of 4 points by the unrounded values.", "The absorption of a small sphere of it in water has no strong, clear peak between 0.5 and 5 eV, but rises to 63 μm² per μm³ by 5 eV. The sphere's plasmon needs ε₁ near −3.5 and a small ε₂.", "From 0.60 eV to 0.76 eV, ε₁ is negative for one polarisation and positive for another, and that is the widest of several such stretches. But to count as hyperbolic it has to be larger in size than ε₂ in both, and no such range is 0.05 eV wide. Within that stretch it comes nearest at 0.68 eV, where ε is −2.8 + 55i across c and 16 + 65i along c."]}, "run_times": {"this_property": ["r²SCAN single point with independent-particle optics (12 atoms, 256 k-points, 238 bands, k·p interpolation between the k-points): 6.1 min on 4 vCPUs (Intel Xeon)."]}}